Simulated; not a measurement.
{"formula": "ZnScInS4", "space_group": "Imma", "property": "surface energy and band edges", "of": {"face": "(0 0 1)", "terminations": ["half a plane of Zn, with In2S4 at 1.35 Å beneath it as cut", "half a plane of Zn, with Sc2S4 at 1.30 Å beneath it as cut"]}, "method": {"name": "r²SCAN on a slab, with HSE06 for the band edges that are marked so", "program": "dft", "known_error": "In our tests on ten faces, ionisation energies were on average 0.4 eV off in HSE06 and 0.8 in r²SCAN, and up to 1.1 and 1.7 too low (MgO), and seven faces' affinities 0.3 and 0.4 eV off on average, and up to 0.9 and 1.2; the surface energy is untested."}, "notes": ["The band edges are the crystal's own, and leave out the face's states in the gap, which either side may hold.", "The cut leaves half of one plane on each side, and a face that ends in a whole plane can have very different values.", "The slab's two sides differ, so its energy and stress are their means, and any pair of numbers is in the order of the terminations.", "The slab is bare and stoichiometric. A learned potential (PET-OMat) chose its cut and starting positions, from which r²SCAN relaxed it, with its middle held. A reconstruction may have been missed.", "The remaining notes are on the crystal's structure and ground state.", "The gap in r²SCAN is typically 20 to 30% too narrow, by our tests."], "caution": "Some of these results are doubtful; see the notes after them.", "structure": {"cell": {"a": 7.419, "b": 7.496, "c": 10.636}, "sites": [["Zn", "4e", 0, 0.25, 0.6273], ["Sc", "4c", 0.25, 0.25, 0.25], ["In", "4a", 0, 0, 0], ["S", "8h", 0, 0.0109, 0.2492], ["S", "8i", 0.2438, 0.25, 0.0062]], "relaxed_in": "r²SCAN", "starting_structure": "a calculated one from the Alexandria database", "slab": {"atoms": 84, "thickness_A": 16.0, "surface_cell": {"a": 7.5, "b": 14.84, "gamma": 90.0}}}, "values": {"mean_surface_energy_J_per_m2": 0.55, "ionisation_energy_eV": [6.58, 6.15], "electron_affinity_eV": [4.91, 4.48], "ionisation_energy_hse06_eV": [6.97, 6.51], "electron_affinity_hse06_eV": [4.58, 4.13], "filled_surface_states_above_valence_top_eV": 0.39, "mean_tensile_surface_stress_averaged_over_directions_N_per_m": 0.2, "outer_atoms_move_out_from_slab_middle_A": [{"Zn": -1.74}, {"Zn": -1.28}]}, "ground_state": {"method": "r²SCAN", "program": "dft", "energy_above_hull_meV_per_atom": 20, "magnetic_order": "none"}, "notes_on_the_results": {"notes": ["Relaxing moves Zn atoms by up to 1.7 Å, so the values are of a face that has rearranged, and may no longer end as it was cut.", "The surface stress isn't converged with thickness: a thinner slab gives 0.4 N/m.", "The cut breaks 3.6 In–S (2.65 Å), 3.6 Sc–S (2.59 Å) and 3.6 Zn–S (2.36 to 2.37 Å) bonds per nm², for the two new faces together."]}, "run_times": {"this_property": ["The learned potential PET-OMat, first guess at the structure, which DFT may not use (14 atoms): 8 s on 4 vCPUs (Intel Xeon).", "The learned potential PET-OMat, screening and relaxations of candidate slabs, 4 runs (at most 128 atoms): from 50 s (1 face) to 3.9 min (12 faces) on 16 vCPUs, summing to 7.3 min.", "r²SCAN single point, 18 runs: from 11 s (56 atoms, 2 k-points, cell with vacuum) to 5.5 min (84 atoms, 32 k-points, cell with vacuum) on 16 vCPUs (AMD EPYC), summing to 23 min.", "r²SCAN single point, 4 runs: from 11 s (14 atoms, 36 k-points) to 34 s (56 atoms, 2 k-points, cell with vacuum) on 4 vCPUs (AMD EPYC), summing to 1.7 min.", "r²SCAN relaxation in a fixed cell, 6 runs (6 k-points, cell with vacuum): from 45 s (56 atoms, 7 steps) to 2.3 min (84 atoms, 8 steps) on 16 vCPUs (AMD EPYC), summing to 7.5 min.", "r²SCAN single point with band energies, 3 runs (84 atoms, cell with vacuum): from 1.8 min (12 k-points, bands at 17 k-points) to 2.2 min (6 k-points, bands at 17 k-points) on 16 vCPUs (AMD EPYC), summing to 6.0 min.", "r²SCAN single point with band energies (14 atoms, 3×3×3 k-mesh, bands at 1 k-point): 9 s on 4 vCPUs (AMD EPYC).", "HSE06 single point with band energies (14 atoms, 3×3×3 k-mesh, bands at 1 k-point): 13 s on 16 vCPUs (AMD EPYC).", "HSE06 single point, 3 runs (56 atoms, cell with vacuum): from 66 s (2 k-points) to 3.2 min (6 k-points) on 16 vCPUs (AMD EPYC), summing to 5.5 min.", "Together these used 13 vCPU-hours.", "These runs were for 4 cuts of its faces together."]}}